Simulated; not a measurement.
{"formula": "Y2Ru5Zn5", "space_group": "Pmmm", "property": "electric field gradients and quadrupole couplings", "method": {"name": "r²SCAN", "program": "dft", "known_error": "In our tests on 74 crystals, none a known magnet or with a U, 83 quadrupole couplings lay typically 10% from the measured ones, but small ones can be far off, and in four salts with nearly degenerate d orbitals Fe's Mössbauer splittings were mostly 1.6 to 3 times too large."}, "notes": ["The gradients are for atoms at rest. Vzz is the tensor's principal value of largest size. A coupling is the size of eQVzz/h, for the isotope's tabulated quadrupole moment Q (Stone, IAEA, INDC(NDS)-0833, 2021). A site's number counts its element's sites in the structure's order.", "The gradients are those of the magnetic state, whose order, uneven filling of the orbitals or slight distortion can give a site a gradient or an asymmetry that the structure's symmetry forbids. Where it makes a site's atoms differ, the largest is given. An NQR line leaves out the hyperfine field of that order, which would split it.", "The remaining notes are on the crystal's structure and ground state.", "r²SCAN can give a metal moments that are too large, or that the real one lacks, and can choose the wrong order."], "caution": "Some of these results are doubtful; see the notes after them.", "values": {"sites": {"Y1": {"Vzz_1e21_V_per_m2": -2.04, "asymmetry": 0.17}, "Y2": {"Vzz_1e21_V_per_m2": 0.94, "asymmetry": 0.28}, "Ru1": {"Vzz_1e21_V_per_m2": -6.97, "asymmetry": 0.08, "isotope": "101Ru", "quadrupole_coupling_size_MHz": 77.5, "highest_NQR_line_MHz": 23.2}, "Ru2": {"Vzz_1e21_V_per_m2": 6.4, "asymmetry": 0.51, "isotope": "101Ru", "quadrupole_coupling_size_MHz": 71.2, "highest_NQR_line_MHz": 20.4}, "Zn1": {"Vzz_1e21_V_per_m2": -7.22, "asymmetry": 0.37, "Vzz_axis": "along c", "isotope": "67Zn", "quadrupole_coupling_size_MHz": 21.3, "highest_NQR_line_MHz": 6.23}, "Zn2": {"Vzz_1e21_V_per_m2": -7.81, "asymmetry": 0.03, "Vzz_axis": "along a", "isotope": "67Zn", "quadrupole_coupling_size_MHz": 23.0, "highest_NQR_line_MHz": 6.91}, "Zn3": {"Vzz_1e21_V_per_m2": -7.91, "asymmetry": 0.58, "Vzz_axis": "along a", "isotope": "67Zn", "quadrupole_coupling_size_MHz": 23.3, "highest_NQR_line_MHz": 6.62}}}, "structure": {"cell": {"a": 4.164, "b": 5.158, "c": 9.208}, "sites": [["Y", "1a", 0, 0, 0], ["Y", "1g", 0, 0.5, 0.5], ["Ru", "1d", 0.5, 0, 0.5], ["Ru", "4v", 0.5, 0.2563, 0.2511], ["Zn", "1f", 0.5, 0.5, 0], ["Zn", "2q", 0, 0, 0.3318], ["Zn", "2r", 0, 0.5, 0.1687]], "relaxed_in": "r²SCAN", "starting_structure": "a calculated one from the Alexandria database"}, "ground_state": {"method": "r²SCAN", "program": "dft", "energy_above_hull_meV_per_atom": 73, "magnetic_order": "ferromagnetic", "kind_of_order_is_decided_in_this_method": false}, "notes_on_the_results": {"notes": ["At Y1, Y2, Ru1 and Ru2, a coarser mesh of k-points may change the gradient by up to a quarter, or by 0.04 × 10²¹ V/m² where it is small.", "The remaining notes are on the crystal's structure and ground state.", "The magnetic order is undecided, since the lowest states are too close to rank with confidence.", "The ground state leaves out spin–orbit coupling, which is strong on Ru, and can change or remove the moments, and with them the order and any gap."]}, "run_times": {"this_property": ["r²SCAN single point with electric field gradients, 2 runs (12 atoms, spin-polarised): 21 s (432 k-points) and 69 s (900 k-points) on 16 vCPUs."]}}